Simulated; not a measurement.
{"formula": "Ba4Sb2N", "space_group": "I4/mmm", "property": "Mössbauer parameters", "of": {"nucleus": "121Sb"}, "method": {"name": "r²SCAN+rVV10", "program": "dft", "known_error": "In our tests its isomer shifts missed 16 measured ones by 0.5 mm/s on average, and its quadrupole couplings missed 83 measured ones of various elements, three of them Sb's, by 10% in the median."}, "notes": ["The parameters are for atoms at rest. Velocities are for the γ ray of 37.13 keV. The coupling is eQVzz, for the ground level's tabulated quadrupole moment Q of −543 mb (Stone, IAEA, INDC(NDS)-0833, 2021).", "The hyperfine field rests on the calculated magnetic order, leaves out its orbital and dipolar parts, and isn't given as a value. At Sb in Pd₂MnSb it was 15% too large (Phys. Rev. C 13, OSTI 7362589).", "The isomer shift is against InSb, from the density at the nucleus by a straight line that is fitted to the measured shifts of 16 sites. In our tests that line put InSb itself at +0.47 mm/s, and not at zero. How well it ranks similar crystals hasn't been tested.", "Spin–orbit coupling is left out, which can move the gradients at and beside Sb. In our tests it moved some heavy elements' by next to nothing, and Bi's in Bi₂Se₃ by over half.", "The gradients are those of the magnetic state, whose order, uneven filling of the orbitals or slight distortion can give a site a gradient or an asymmetry that the structure's symmetry forbids.", "The remaining notes are on the crystal's structure and ground state.", "r²SCAN+rVV10 can give a metal moments that are too large, or that the real one lacks, and can choose the wrong order."], "caution": "Some of these results are doubtful; see the notes after them.", "structure": {"cell": {"a": 5.267, "c": 18.321}, "sites": [["Ba", "4c", 0, 0.5, 0], ["Ba", "4e", 0, 0, 0.1694], ["Sb", "4e", 0, 0, 0.3621], ["N", "2a", 0, 0, 0]], "relaxed_in": "r²SCAN+rVV10", "starting_structure": "a calculated one from the Alexandria database"}, "values": {"sites": {"Sb": {"isomer_shift_mm_per_s": 1.08, "quadrupole_coupling_mm_per_s": 2.14, "Vzz_1e21_V_per_m2": -4.87, "asymmetry": 0, "Vzz_axis": "along c (towards a neighbouring Ba)", "contact_hyperfine_field_T": null}}}, "ground_state": {"method": "r²SCAN+rVV10", "program": "dft", "energy_above_hull_meV_per_atom": 85, "magnetic_order": "ferromagnetic", "kind_of_order_is_decided_in_this_method": false}, "notes_on_the_results": {"notes": ["At Sb, a coarser mesh of k-points changes the quadrupole coupling by 0.13 mm/s.", "At Sb the calculation gives a contact hyperfine field of −0.2 T, counted as positive along the crystal's net spin moment.", "By Löwdin's projections, Sb's valence shell holds 1.54 s and 3.97 p electrons, of which the p orbital along the axis of Vzz holds 1.34 electrons, and the two across it 1.31 each on average. These counts move charge from anions to cations, so they compare only between sites with like neighbours, and to about 0.03 electron. In our tests an imbalance of under 0.2 electron followed the gradient poorly. In a few test crystals an s electron was worth about −19 mm/s of shift, and a p electron +1.", "The remaining notes are on the crystal's structure and ground state.", "The magnetic order is undecided, since the lowest states are too close to rank with confidence."]}, "run_times": {"this_property": ["r²SCAN+rVV10 single point with electric field gradients, 2 runs (7 atoms, spin-polarised): 34 s (800 k-points) and 68 s (1,728 k-points) on 16 vCPUs (Intel Xeon).", "r²SCAN+rVV10 single point (7 atoms, 392 k-points, spin-polarised): 29 s on 16 vCPUs (Intel Xeon).", "Together these used 35 vCPU-minutes."]}}